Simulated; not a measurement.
{"formula": "CrV(PO4)2F2", "space_group": "P-1", "property": "band gap and magnetic moments under pressure", "method": {"name": "r²SCAN+U (U = 1 eV on Cr and 1 eV on V), from cells of slightly less and more volume with the shape and atoms relaxed, at 0 K", "program": "dft", "known_error": "In our tests of r²SCAN on nine mostly stiff crystals without moments, the gap's dE/d ln V was on average 1.0 eV from the measured one and its dE/dP 7 meV per GPa, though a soft crystal's error per GPa can be many times that, and those tests say nothing of a magnet's slopes."}, "notes": ["The remaining notes are on the crystal's structure and ground state.", "In our tests on oxides, the gap in r²SCAN with a U missed measured ones by 0.5 eV on average, and was about as often too wide as too narrow.", "r²SCAN+U can choose the wrong magnetic order, or give one to a crystal that really has none."], "caution": "Some of these results are doubtful; see the notes after them.", "structure": {"cell": {"a": 5.024, "b": 5.155, "c": 7.194, "alpha": 110.24, "beta": 107.73, "gamma": 93.76}, "sites": [["Cr", "1a", 0, 0, 0], ["V", "1h", 0.5, 0.5, 0.5], ["P", "2i", 0.0838, 0.3736, 0.7486], ["O", "2i", 0.1484, 0.1385, 0.8236], ["O", "2i", 0.1646, 0.6648, 0.9207], ["O", "2i", 0.2471, 0.3665, 0.5943], ["O", "2i", 0.2399, 0.6855, 0.3858], ["F", "2i", 0.3539, 0.1865, 0.2428]], "relaxed_in": "r²SCAN+U (U = 1 eV on Cr and 1 eV on V)", "starting_structure": "a calculated one from the Materials Project"}, "values": {"gap_slope_with_pressure_meV_per_GPa": -6.2, "gap_slope_with_log_volume_eV": 0.4, "least_direct_gap_slope_with_log_volume_eV": 0.63, "log_moment_slope_with_log_volume": 0.0, "hydrostatic_bulk_modulus_GPa": 64.3}, "ground_state": {"method": "r²SCAN+U", "program": "dft", "energy_above_hull_meV_per_atom": 49, "band_gap_eV": 0.59, "magnetic_order": "ferromagnetic", "kind_of_order_is_decided_in_this_method": false}, "notes_on_the_results": {"notes": ["With 2% less and more volume (steps of 0.02 in ln V), and the shape and atoms relaxed, in the same magnetic order, the pressure changes by +1.34 and −1.24 GPa, which is a bulk modulus of 64.3 GPa. Each 1% of volume changes a by 0.29%, b by 0.41% and c by 0.26%, and the angles too.", "The r²SCAN+U gap changes by −7 meV when squeezed and by +9 meV when stretched, so dE/d ln V is 0.40 eV and dE/dP is −6.2 meV per GPa.", "The least direct gap changes by −12 meV when squeezed and by +14 meV when stretched, so its dE/d ln V is 0.63 eV and its dE/dP is −9.8 meV per GPa.", "The integral of the spin density's size, which is 0.23 μB per atom, changes by 0.00% when squeezed and by −0.01% when stretched, so d ln m/d ln V is 0.00. The net moment doesn't change.", "A slope of under 1 eV in the volume is within the method's error, so even its sign is unsure.", "The remaining notes are on the crystal's structure and ground state.", "The magnetic order is undecided, since the lowest states are too close to rank with confidence.", "The gap depends on the order: in r²SCAN+U and on the same k-points, another state, with opposed spins and no net moment, has a gap that is 0.09 eV wider."]}, "run_times": {"this_property": ["r²SCAN+U relaxation in a fixed cell, 11 runs (14 atoms, 280 k-points, spin-polarised): from 35 s (3 steps) to 84 s (6 steps) on 16 vCPUs (AMD EPYC), summing to 9.8 min.", "r²SCAN+U single point with band energies, 3 runs (14 atoms, 280 k-points, spin-polarised): from 21 s to 22 s (both of those: bands at 109 k-points) on 16 vCPUs (AMD EPYC), summing to 65 s.", "Together these used 2.9 vCPU-hours."]}}